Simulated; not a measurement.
{"formula": "LuB2", "space_group": "P6/mmm", "property": "relaxed structure and ground state", "method": {"name": "PBE", "program": "VASP 6.6.1", "in_general": "The crystal is relaxed with density functional theory in VASP, a plane-wave PAW code, using PBE, a GGA functional, with spin. DFT starts from a learned potential's guess (PET-MAD or PET-OMat) where that lies near the starting structure, and from the starting structure too where the guess goes far. A few collinear magnetic orders are tried wherever a moment survives, and the relaxation keeps the starting symmetry unless such an order lowers it. All this is at 0 K, for perfectly ordered crystals, without zero-point energy, spin–orbit coupling, a Hubbard U or long-range dispersion forces. VASP gives the energies, forces and stresses, and our own optimiser moves the atoms and the cell, with the stress corrected for the finite cutoff."}, "values": {"volume_Å3_per_atom": 11.21, "density_g_per_cm3": 9.71, "formation_energy_eV_per_atom": -0.675, "band_gap_eV": 0.0, "magnetic_order": "none"}, "structure": {"cell": {"a": 3.237, "c": 3.706}, "sites": [["Lu", "1a", 0, 0, 0], ["B", "2d", "1/3", "2/3", 0.5]], "relaxed_in": "PBE", "starting_structure": "a measured one from the Crystallography Open Database", "before_relaxation": {"space_group": "P6/mmm", "cell": {"a": 3.244, "c": 3.706}, "sites": [["Lu", "1a", 0, 0, 0], ["B", "2d", "1/3", "2/3", 0.5]]}}, "measured": ["Measured at an unlisted temperature: a = 3.244 Å and c = 3.706 Å (High Temperatures-High Pressures 22, 453, 1990; COD 1510749). The relaxed volume is 0.4% smaller."], "notes_on_the_results": {"notes": ["Relaxed LuB₂: space group P6/mmm, 3 atoms in the primitive cell, 11.21 Å³ per atom, 9.71 g/cm³", "Neighbours: Lu has 12 B at 2.63 Å and 6 Lu at 3.24 Å. B has 3 B at 1.87 Å and 6 Lu at 2.63 Å.", "Formation energy: −0.675 eV per atom, from hcp Lu (space group P6_3/mmc) and α-rhombohedral B (space group R-3m).", "Magnetism: no moments. No lower state came from starting with parallel spins.", "Band gap (PBE): none, so it is a metal. The density of states at the Fermi level, averaged over about 0.1 eV, is 0.30 per eV per atom."]}, "run_times": {"this_calculation": ["VASP, PBE single point, 3 runs (3 atoms, light settings): from 8 s (900 k-points) to 13 s (900 k-points, spin-polarised) on 16 vCPUs (Intel Xeon), summing to 30 s.", "The learned potential PET-OMat, finite-difference Hessian to precondition DFT's relaxation, 2 runs (3 atoms): 10 to 11 s each on 4 vCPUs (AMD EPYC).", "VASP, PBE relaxation, 2 runs (3 atoms, 2 steps): 11 s (648 k-points) and 26 s (4,046 k-points) on 16 vCPUs.", "VASP, PBE single point with band energies (3 atoms, 1,584 k-points, bands at 248 k-points): 16 s on 16 vCPUs (AMD EPYC).", "Together these used 24 vCPU-minutes."]}}